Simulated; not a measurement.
{"formula": "InSeBr", "space_group": "P2_1/c", "property": "orbital make-up of the electronic states", "method": {"name": "r²SCAN+rVV10, with Löwdin's projections of the states", "program": "our DFT code", "known_error": "In our tests on 61 crystals, our DFT code and VASP agreed within 0.05 eV on a centre and 1 point on a share nine times in ten, but another choice of orbitals often changes a share by 10 to 60% of itself, and typically moves a centre by 0.1 eV, or by 0.3 for an early metal's d and 0.7 for a metal's p."}, "notes": ["Our DFT code projects the states on free atoms' orbitals, made orthogonal by Löwdin's method, and our own script averages over energy, so counts and shares are approximate.", "A shell's centre is the mean energy of the middle 80% of its filled states, over all its element's atoms, and its marks are the means around their 10% and 90% points. Its count includes its share of the bonds, so a formally empty shell has one too.", "Energies are from the valence-band top, and states are counted down to −17 eV. A shell may have gaps between its marks, so its centre is a mean and needn't be a level. Weight in a distant band can pull a mark far out, and the centre too.", "The shares of the highest filled and the lowest empty state are means over any states that are degenerate with them. Those within 0.3 eV can differ, since a flatter band nearby can outweigh that state.", "The rest of the states lies in shells that aren't named, such as most elements' outer s, or in no orbital, as between the atoms.", "These states are calculated without spin–orbit coupling, which would split Br 4p, In 5p and Se 4p.", "The remaining notes are on the crystal's structure and ground state.", "The gap in r²SCAN+rVV10 is typically 20 to 30% too narrow, by our tests."], "caution": "The crystal's structure or ground state is in some doubt; see the notes after the results.", "structure": {"cell": {"a": 6.888, "b": 7.635, "c": 7.028, "beta": 112.71}, "sites": [["In", "4e", -0.0291, 0.1278, 0.2722], ["Se", "4e", 0.2374, 0.6203, 0.9745], ["Br", "4e", 0.2629, 0.1225, 0.0154]], "relaxed_in": "r²SCAN+rVV10", "starting_structure": "a calculated one, made by putting other elements into a structure from the Materials Project or the Crystallography Open Database and relaxing it with the learned potential PET-OMat"}, "values": {"filled_shells": {"In 5s": {"electrons_per_atom": 1.0, "centre_eV": -5.29, "lower_mark_eV": -11.0, "upper_mark_eV": -3.1}, "In 5p": {"electrons_per_atom": 1.5, "centre_eV": null, "lower_mark_eV": null, "upper_mark_eV": -1.3}, "Se 4p": {"electrons_per_atom": 4.5, "centre_eV": -1.65, "lower_mark_eV": -4.6, "upper_mark_eV": -0.3}, "Br 4p": {"electrons_per_atom": 5.3, "centre_eV": -2.14, "lower_mark_eV": -4.2, "upper_mark_eV": -0.7}}, "shares_within_0.3_eV_of_the_valence_band_top_percent": {"Se 4p": 78, "Br 4p": 17, "In 5p": 2, "the rest": 2}, "shares_within_0.3_eV_of_the_conduction_band_bottom_percent": {"In 5s": 45, "Se 4p": 37, "Br 4p": 6, "In 5p": 4, "the rest": 7}, "shares_of_the_highest_filled_state_percent": {"Se 4p": 81, "Br 4p": 16, "In 5p": 1, "the rest": 2}, "shares_of_the_lowest_empty_state_percent": {"In 5s": 44, "Se 4p": 42, "Br 4p": 4, "In 5p": 3, "the rest": 7}}, "ground_state": {"method": "r²SCAN+rVV10", "program": "our DFT code", "energy_above_hull_meV_per_atom": 0, "magnetic_order": "none"}, "notes_on_the_results": {"notes": ["Part of In 5p lies far down, among the s bands, which pull its lower mark down to −13.9 eV, and can pull its centre too, which comes out at −5.42 eV, so neither is given as a value.", "The remaining notes are on the crystal's structure and ground state.", "The crystal's relaxation moved far from the starting structure."]}, "run_times": {"this_property": ["Our DFT code, r²SCAN+rVV10 single point with density of states (12 atoms, 4×4×4 k-mesh, 648-point k-mesh for the density of states): 62 s on 16 vCPUs (Intel Xeon)."]}}